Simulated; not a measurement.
{"formula": "Ag2MnSe3", "space_group": "C2/c", "property": "plasma frequency and Fermi velocity", "method": {"name": "r²SCAN", "program": "The DFT code and BoltzTraP2 26.3.1", "known_error": "In our tests on 28 metals, its plasma frequencies missed the measured ones by 13% in the median and were mostly too high, most of all in the magnets Fe and FeSn, at 1.7 and 2.6 times the measured."}, "notes": ["BoltzTraP2 interpolated the bands from 1692 irreducible k-points. The sums over the Fermi surface are at 300 K, without spin–orbit coupling. The plasma frequency is Drude's, unscreened. All electrons are taken to have one mean free path λ, which isn't calculated. Correlations that make electrons heavier are left out.", "These are the figures of the magnetic order that is given, and can change much with that order.", "The remaining notes are on the crystal's structure and ground state.", "Without a U, r²SCAN can turn an insulating sulfide or selenide with moments into a metal, as r²SCAN did GaV₄S₈ in our tests, though most such metals had no gap in HSE06 either.", "r²SCAN can give a metal moments that are too large, or that the real one lacks, and can choose the wrong order."], "caution": "The crystal's structure or ground state is in some doubt; see the notes after the results.", "structure": {"cell": {"a": 11.545, "b": 6.772, "c": 7.007, "beta": 106.43}, "sites": [["Ag", "8f", 0.1631, 0.1303, 0.5579], ["Mn", "4e", 0, 0.5883, 0.25], ["Se", "4e", 0, 0.9615, 0.25], ["Se", "8f", 0.1516, 0.469, 0.0789]], "relaxed_in": "r²SCAN", "starting_structure": "a calculated one from the Alexandria database"}, "values": {"plasma_frequency_eV": 2.16, "rms_fermi_velocity_1e5_m_per_s": 3.22, "resistivity_times_mean_free_path_1e-16_ohm_m2": 37.8, "lowest_plasma_frequency_eV": 1.02, "highest_plasma_frequency_eV": 3.09, "resistivity_times_mean_free_path_along_best_axis_1e-16_ohm_m2": 20.9, "resistivity_times_mean_free_path_along_worst_axis_1e-16_ohm_m2": 118, "spin_polarisation_of_current_percent": 26}, "ground_state": {"method": "r²SCAN", "program": "dft", "energy_above_hull_meV_per_atom": 70, "magnetic_order": "ferromagnetic"}, "notes_on_the_results": {"notes": ["The plasma frequency is 3.09 eV at 7° from c, 1.84 at 7° from the normal to the bc plane and 1.02 along b, with a root mean square of 2.16.", "The resistivity times λ is 20.9 × 10⁻¹⁶ Ω m² at 8° from c, 43.5 at 8° from the normal to the bc plane and 118 along b, with a harmonic mean of 37.8.", "The mean plasma frequency is 1.71 eV for the majority spin and 1.31 eV for the minority spin, which add in squares. In these sums the two spins have 0.31 and 0.07 states per eV and atom, with root-mean-square velocities of 2.84 and 4.55 × 10⁵ m/s. With one relaxation time, the current's spin polarisation is 26%, in favour of the majority spin.", "The remaining notes are on the crystal's structure and ground state.", "The crystal's relaxation moved far from the starting structure."]}, "run_times": {"this_property": ["r²SCAN single point with band energies, 11 runs (12 atoms, 384 k-points, spin-polarised): from 46 s (bands at 82 k-points) to 3.3 min (bands at 423 k-points) on 16 vCPUs, summing to 19 min.", "BoltzTraP2, band interpolation and Boltzmann transport, 4 runs (12 atoms, 9 bands): from 4 s (82 irreducible k-points) to 16 s (1,692 irreducible k-points) on 4 vCPUs (AMD EPYC), summing to 30 s.", "Together these used 5.1 vCPU-hours."]}}